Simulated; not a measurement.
{"formula": "Ca3TeO4Br2", "space_group": "Amm2", "property": "relaxed structure and formation energy", "method": {"name": "r²SCAN", "program": "dft", "known_error": "On oxides and halides in our tests, it missed measured formation enthalpies by 0.07 eV per atom and volumes by 1% on average. Its competing phases and elements may have used any of our builds. Put on one zero, their energies agreed within 0.13 meV per atom in nine of ten, but about one magnetic run in fifty ended in another state."}, "notes": ["A learned potential took the relaxation's first steps, and DFT finished it. No distortion of lower symmetry was looked for, except any that an order of spins or orbitals brings, so the crystal may be unstable against one.", "The values with spin–orbit coupling rest on a further run, with no atom moved. All the others leave it out.", "The hull is built from a list of measured and predicted phases of these elements, in the same method. Most of those were relaxed by a learned potential and then loosely by DFT, which in a few left the potential's cell as it was.", "A label such as Ca1 counts that element's sites, in the structure's order.", "The formation energy is relative to fcc Ca, trigonal Te, solid Br₂ and O₂ molecules.", "Our list of phases has no other structure of this formula, so none was compared.", "The gap in r²SCAN is typically 20 to 30% too narrow, by our tests."], "structure": {"cell": {"a": 5.499, "b": 5.511, "c": 12.599}, "sites": [["Ca", "2a", 0, 0, 0], ["Ca", "2a", 0, 0, 0.325], ["Ca", "2b", 0.5, 0, 0.504], ["Te", "2b", 0.5, 0, 0.8449], ["Br", "2a", 0, 0, 0.637], ["Br", "2b", 0.5, 0, 0.1494], ["O", "8f", 0.2655, 0.2346, 0.9059]], "relaxed_in": "r²SCAN", "before_relaxation": {"source": "a calculated one, made by putting other elements into a structure from the Materials Project or the Crystallography Open Database and relaxing it with the learned potential PET-OMat", "space_group": "Amm2", "cell": {"a": 5.557, "b": 5.567, "c": 12.722}, "sites": [["Ca", "2a", 0, 0, 0], ["Ca", "2a", 0, 0, 0.3244], ["Ca", "2b", 0.5, 0, 0.5026], ["Te", "2b", 0.5, 0, 0.845], ["Br", "2a", 0, 0, 0.6379], ["Br", "2b", 0.5, 0, 0.1502], ["O", "8f", 0.2647, 0.2351, 0.906]]}}, "values": {"formation_energy_eV_per_atom": -2.456, "energy_above_hull_meV_per_atom": 0, "cohesive_energy_eV_per_atom": 4.71, "band_gap_eV": 4.07, "gap_is_direct": false, "least_direct_gap_eV": 4.25, "density_g_per_cm3": 4.1, "volume_Å3_per_atom": 19.09, "magnetic_order": "none", "formation_energy_with_spin_orbit_eV_per_atom": -2.45, "band_gap_with_spin_orbit_eV": 4.05, "least_direct_gap_with_spin_orbit_eV": 4.24, "dimensions_of_bonding": 3, "is_polar": true, "nearest_neighbours_Å": {"Te–O": 1.98, "Ca–O": 2.28, "Ca–Br": 3.22}, "neighbours": {"Ca1": "4 O at 2.28 Å and 4 Br (2 at 3.25 and 2 at 3.33 Å) [CaO₄Br₄ square antiprism]", "Ca2": "4 O at 2.30 Å, 4 Br (2 at 3.53 and 2 at 3.63 Å) and 4 Ca (2 at 3.53 and 2 at 3.56 Å) [1 more Br at 3.93 Å]", "Ca3": "4 O at 2.31 Å and 4 Br (2 at 3.22 and 2 at 3.31 Å) [CaO₄Br₄ square antiprism]", "Te": "4 O at 1.98 Å", "Br1 and Br2": "6 Ca at 3.22 to 3.63 Å", "O": "1 Te at 1.98 Å and 3 Ca (1 at 2.28, 1 at 2.30 and 1 at 2.31 Å)"}, "shortest_distances_of_other_pairs_Å": {"Ca–Te": 3.37}, "lowest_mixture_of_other_formulas": [{"formula": "Ca3TeO6", "space_group": "R-3", "share_of_atoms": 0.667, "formation_energy_eV_per_atom": -2.62, "structure_is_by_analogy": true}, {"formula": "CaBr2", "space_group": "R-3m", "share_of_atoms": 0.3, "formation_energy_eV_per_atom": -2.313, "structure_is_from": "Alexandria"}, {"formula": "Te", "share_of_atoms": 0.033}], "energy_above_that_mixture_meV_per_atom": -16}, "notes_on_the_results": {"notes": ["Through its 4 Br and 4 O, Ca1 shares faces with 5 Ca, edges with 2 Ca and 2 Te, and corners with 8 Ca. Through its 4 Br and 4 O, Ca2 shares a face with 1 Ca, edges with 8 Ca, and corners with 8 Ca and 4 Te. Through its 4 Br and 4 O, Ca3 shares faces with 4 Ca, edges with 6 Ca and 2 Te, and corners with 4 Ca. Through its 4 O, Te shares edges with 4 Ca, and corners with 4 Ca.", "The CaBr₂ in the mixture lies 8 meV per atom below a measured form, which is in space group Pnnm (COD 4031227).", "The relaxed crystal is itself among the listed phases, one built by analogy with a form of Pb₃TeBr₂O₄.", "No moments survive from a start with parallel spins.", "The band gap is indirect, from a point near k = (0.5, 0.46, 0) to Γ. The least direct gap lies at Γ. Here k is in the reciprocal axes of the conventional cell."]}, "run_times": {"relaxation_and_ground_state": ["The learned potential PET-MAD, first guess at the structure, which DFT may not use (10 atoms): 14 s on 4 vCPUs (AMD EPYC).", "r²SCAN single point, 2 runs (10 atoms): 9 s (36 k-points) and 15 s (48 k-points, spin-polarised) on 4 vCPUs (Intel Xeon).", "r²SCAN relaxation (10 atoms, 48 k-points, 6 steps): 21 s on 4 vCPUs (Intel Xeon).", "r²SCAN relaxation (10 atoms, 200 k-points, 2 steps): 12 s on 16 vCPUs (Intel Xeon).", "r²SCAN single point with band energies, 2 runs (10 atoms, 48 k-points): 13 s (bands at 16 k-points) and 35 s (bands at 59 k-points) on 4 vCPUs (Intel Xeon).", "r²SCAN+SOC single point with band energies (10 atoms, 36 k-points, bands at 11 k-points): 7 s on 16 vCPUs (AMD EPYC).", "Together these used 12 vCPU-minutes."]}}